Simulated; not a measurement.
{"formula": "La4MgGa3", "space_group": "P4/mmm", "property": "plasma frequency and Fermi velocity", "method": {"name": "r²SCAN", "program": "The DFT code and BoltzTraP2 26.3.1", "known_error": "In our tests on 28 metals, its plasma frequencies missed the measured ones by 13% in the median and were mostly too high, most of all in the magnets Fe and FeSn, at 1.7 and 2.6 times the measured."}, "notes": ["BoltzTraP2 interpolated the bands from 245 irreducible k-points. The sums over the Fermi surface are at 300 K, without spin–orbit coupling. The plasma frequency is Drude's, unscreened. All electrons are taken to have one mean free path λ, which isn't calculated. Correlations that make electrons heavier are left out."], "values": {"plasma_frequency_eV": 2.28, "rms_fermi_velocity_1e5_m_per_s": 2.56, "resistivity_times_mean_free_path_1e-16_ohm_m2": 27.5, "lowest_plasma_frequency_eV": 2.1, "highest_plasma_frequency_eV": 2.6, "resistivity_times_mean_free_path_along_best_axis_1e-16_ohm_m2": 22.1, "resistivity_times_mean_free_path_along_worst_axis_1e-16_ohm_m2": 31.3}, "structure": {"cell": {"a": 5.378, "c": 7.68}, "sites": [["La", "4i", 0, 0.5, 0.2599], ["Mg", "1a", 0, 0, 0], ["Ga", "1b", 0, 0, 0.5], ["Ga", "1c", 0.5, 0.5, 0], ["Ga", "1d", 0.5, 0.5, 0.5]], "relaxed_in": "r²SCAN", "starting_structure": "a calculated one from the Alexandria database"}, "ground_state": {"method": "r²SCAN", "program": "dft", "energy_above_hull_meV_per_atom": 79, "magnetic_order": "none"}, "notes_on_the_results": {"notes": ["The plasma frequency is 2.10 eV in the ab plane and 2.60 along c, with a root mean square of 2.28. On their own k-mesh, these sums have 0.84 states per eV and atom at the Fermi level.", "The resistivity times λ is 31.3 × 10⁻¹⁶ Ω m² in the ab plane and 22.1 along c, with a harmonic mean of 27.5."]}, "run_times": {"this_property": ["r²SCAN single point with band energies, 2 runs (8 atoms, 192 k-points): 18 s (bands at 48 k-points) and 22 s (bands at 100 k-points) on 4 vCPUs (AMD EPYC).", "r²SCAN single point with band energies, 3 runs (8 atoms, 192 k-points): from 10 s (bands at 245 k-points) to 14 s (bands at 320 k-points) on 16 vCPUs (AMD EPYC), summing to 37 s.", "BoltzTraP2, band interpolation and Boltzmann transport, 3 runs (8 atoms, 8 bands): from 2 s (48 irreducible k-points) to 4 s (245 irreducible k-points) on 4 vCPUs (Intel Xeon), summing to 8 s.", "Together these used 13 vCPU-minutes."]}}